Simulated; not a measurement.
{"formula": "Sr2PrSbO6", "space_group": "P2_1/c", "property": "large polarons", "method": {"name": "r²SCAN, by Fröhlich's model and Feynman's solution of it, from the band masses, the Born charges and the vibrations at Γ", "program": "our DFT code", "known_error": "In our tests on six simple semiconductors and halides, the electrons' coupling lay within 20% of the value that follows from measurements in five (listed by Devreese, arXiv:cond-mat/0004497) and was half of it in CuCl (whose measured phonon we took from memory), and holes, edges of d or f bands and compounds of Pb, Bi or Po weren't tested; none of those tests used our PAW files with 4f in the core."}, "notes": ["Spin–orbit coupling is left out. Where an edge is made of the levels of Sb, other than s levels, it can change that carrier's mass severalfold, and the other values change with the mass.", "With 4f held in the core, the band edges are those of the other electrons, and the real crystal may have a 4f level between them.", "Masses are in electron masses, at the polar phonons' energy from each band edge, and α is the Fröhlich coupling. The model leaves out short-range forces, which can trap a carrier whatever its α.", "Here k is in the reciprocal vectors of the cell that is given.", "The remaining notes are on the crystal's structure and ground state.", "Pr is calculated as trivalent, with its 4f electrons held in the core, so their moment and levels are left out. Its PAW file is pslibrary's, regenerated with an added f projector that was set by agreement with VASP.", "Pr's filled 4f level can really lie above the anions' bands, and narrow the gap greatly.", "The gap in r²SCAN is usually too narrow, unless a real 4f level lies inside it.", "The ground state's values with spin–orbit coupling are our DFT code's without it, plus the changes that VASP finds in r²SCAN, since our DFT code can't add it with our PAW files that hold 4f electrons in the core."], "caution": "The crystal's structure or ground state is in some doubt; see the notes after the results.", "values": {"electron_frohlich_coupling": 2.49, "electron_polaron_binding_meV": 149, "electron_polaron_mass_m_e": 0.96, "hole_frohlich_coupling": null, "hole_polaron_binding_meV": null, "hole_polaron_mass_m_e": null, "mean_longitudinal_polar_phonon_meV": 58}, "structure": {"cell": {"a": 5.898, "b": 6.03, "c": 10.241, "beta": 124.74}, "sites": [["Sr", "4e", 0.2617, 0.0432, 0.7498], ["Pr", "2a", 0, 0, 0], ["Sb", "2d", 0.5, 0, 0.5], ["O", "4e", 0.1801, 0.0342, 0.2731], ["O", "4e", 0.2746, 0.6869, 0.0462], ["O", "4e", 0.3721, 0.2283, 0.0536]], "relaxed_in": "r²SCAN", "starting_structure": "a calculated one from the Open Quantum Materials Database"}, "ground_state": {"method": "r²SCAN", "program": "our DFT code", "energy_above_hull_meV_per_atom": 0, "magnetic_order_without_4f_moments": "none"}, "notes_on_the_results": {"notes": ["ε∞ is 3.79 and ε₀ is 17.5, and 1/ε∞ − 1/ε₀, as a mean over directions, is 0.207. The longitudinal polar modes that screen most lie between 28 and 85 meV. One mean stands for them only roughly.", "Electrons, at Γ: the conductivity mass is 0.58, and α uses ⟨√m⟩² = 0.58. Summed over the polar modes, α is 2.49, and with a mean phonon of 58 meV the length √(ħ/2mω) is 10.6 Å. The polaron is bound by 149 meV, and its mass is 0.96. Another valley at a point near k = (0.5, 0.5, −0.5), 0.14 eV further from the gap, is left out.", "Holes, at the zone-boundary point k = (0, 0.5, 0.5): the conductivity mass is 3.5, and α uses ⟨√m⟩² = 3.7, over 2 bands. Summed over the polar modes, α is 6.24, and with a mean phonon of 58 meV the length √(ħ/2mω) is 4.2 Å. The polaron is bound by 408 meV, and its mass is 51. With the band's anisotropy, the coupling is taken to add to the polaron's mass as α = 7.02 would in a round band. The bands' mixing, which is left out, would make the polaron heavier. By direction and band, the masses run from about 1.3 to 14 or more, so one mass stands for them only roughly. The polaron's binding and mass are unsure, since so strongly coupled a carrier may well trap itself and hop, which a large polaron's model doesn't describe. None of these numbers for the holes counts as a value, since in r²SCAN another valley at the zone-boundary point k = (0.5, 0, 0), or a flat stretch of the band, lies within 0.05 eV of their edge, and the model leaves that out.", "The remaining notes are on the crystal's structure and ground state.", "Learned potentials relaxed some other structures of this formula and put them higher, and DFT didn't calculate them, so one may still be lower."]}, "run_times": {"this_property": ["Our DFT code, r²SCAN DFPT Γ-point phonons, permittivity and Born charges with their ground state (20 atoms, 36 k-points, 144-point k-mesh for the field's response in a reduced basis): 9.5 min on 16 vCPUs (AMD EPYC).", "Our DFT code, r²SCAN single point with band energies, 2 runs (20 atoms, 36 k-points, bands at 105 k-points): 12 to 13 s each on 16 vCPUs (AMD EPYC).", "Our DFT code, r²SCAN single point with band energies, 6 runs (20 atoms, 36 k-points): from 12 s to 19 s (both of those: bands at 15 k-points) on 4 vCPUs (AMD EPYC), summing to 88 s.", "Together these used 2.7 vCPU-hours."]}}